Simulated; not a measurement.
{"formula": "MgTeO4", "space_group": "P2/c", "property": "point defect", "of": {"defect": "Li on Mg's site"}, "method": {"name": "HSE06 supercell at one k-point, with the atoms held where r²SCAN left them after a search in PBEsol, and corrected for its size", "program": "VASP 6.6.1, with our DFT code for the band gap and the permittivities, and pydefect 0.10.1 for the correction", "known_error": "Only two deep acceptors' levels were checked, which were 0.06 and 0.13 eV deeper than measured; it binds localised holes less deeply than our study in r²SCAN, by up to 2 eV in the widest gaps."}, "notes": ["Charges from +1 to −1 were calculated, in a supercell of 96 atoms whose images lie 10.9 Å apart. There, at one mean-value k-point, away from Γ, VASP relaxed ten defect structures with PBEsol, and then, with r²SCAN, the best at each charge that the defect held. A relaxation stops, often at its first step in the second functional, once it is predicted to gain under 4 meV more in the first or 8 meV in the second, and that gain is counted. One that runs out of steps may have up to 50 meV left. The size correction (after Kumagai and Oba) uses a static permittivity of 8.5 to 11.0 by axis.", "VASP then ran HSE06 on three of the defect's structures and on the perfect cell, with the atoms held. Those are the states that were stable in r²SCAN or might become so, and the hybrid hasn't tested any other charge. The valence-band top is the perfect cell's highest level, moved by r²SCAN's step from its k-point to the true top, and the gap of 3.6 eV is HSE06's by our DFT code. These values leave out spin–orbit coupling, which hardly changes the ground state's gap.", "Only the nearest neighbours are listed, so longer bonds may be left out.", "The remaining notes are on the crystal's structure and ground state.", "The gap in r²SCAN is typically 20 to 30% too narrow, by our tests."], "caution": "Some of these results are doubtful; see the notes after them.", "structure": {"cell": {"a": 4.689, "b": 5.599, "c": 5.038, "beta": 93.11}, "sites": [["Mg", "2e", 0, 0.1525, 0.25], ["Te", "2f", 0.5, 0.6662, 0.25], ["O", "4g", 0.24, 0.1229, 0.5949], ["O", "4g", 0.2818, 0.395, 0.0665]], "relaxed_in": "r²SCAN", "starting_structure": "a calculated one from the Materials Project"}, "values": {"host_band_gap_eV": 3.62, "stable_charges": [0, -1], "further_charges_may_be_stable": true, "transition_levels": [{"charges": "0/-1", "above_valence_band_eV": 0.91, "below_conduction_band_eV": 2.71}]}, "ground_state": {"method": "r²SCAN", "program": "our DFT code", "energy_above_hull_meV_per_atom": 0, "magnetic_order": "none"}, "notes_on_the_results": {"notes": ["As the Fermi level rises through the gap, the defect's charge goes from 0 to −1. (0/−1) lies 0.91 eV above the valence-band top and 2.71 eV below the conduction-band bottom. No positive state was found to be stable in the gap (but no starting structure put a second hole into the first one's distortion).", "Counting from the valence-band top, the study from r²SCAN's energies, in the same gap, has (0/−1) at 1.35 eV. That study's energy at a charge of 0 isn't plain r²SCAN's, whose self-interaction tends to spread a carrier. The trapped hole's energy is taken from its orbital, as calculated in the same structure without that carrier.", "At a charge of −1, it has 6 O at 2.01 to 2.18 Å, where Mg had 6 O at 2.02 to 2.14 Å. At a charge of 0, with one unpaired electron and 78% of the atoms' spin on one O, it has 6 O at 1.94 to 2.19 Å, where Mg had 6 O at 2.02 to 2.14 Å.", "At a charge of 0, HSE06 leaves a force of 0.7 eV/Å, net of any in the perfect cell, on an atom, so that state might gain up to some tenths of an eV by relaxing. With self-interaction taken out, the study in r²SCAN traps a hole 1.35 eV from the valence-band top, at a charge of 0. Methods can differ by half an eV or more on such a carrier, even on one structure.", "HSE06 often makes so wide a gap too narrow, by a few tenths of an eV or, in the widest, by over 2 eV, so levels may lie further from one edge or both than is given, and one just inside the true gap may be missed."]}, "run_times": {"this_property": ["Our DFT code, r²SCAN single point (12 atoms, 72 k-points): 8 s on 4 vCPUs (Intel Xeon Platinum 8488C).", "Our DFT code, HSE06 single point with band energies (12 atoms, 72 k-points, bands at 1 k-point): 50 s on 16 vCPUs (Intel Xeon).", "Our DFT code, r²SCAN single point with band energies (12 atoms, 160 k-points, bands at 4 k-points): 12 s on 4 vCPUs (Intel Xeon).", "Our DFT code, r²SCAN DFPT Γ-point phonons, permittivity and Born charges with their ground state (12 atoms, 108 k-points, further k-points of its own for the field's response): 76 s on 4 vCPUs (AMD EPYC).", "pydefect, finite-size charge corrections, 20 runs: 2 to 3 s each on 4 vCPUs, summing to 49 s.", "Its runs, timed or not, include those on the perfect crystal, and the semilocal search for the defect's structures."]}}